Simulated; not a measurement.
{"formula": "Ag2ZnSiTe4", "space_group": "I-4", "property": "effective masses", "method": {"name": "r²SCAN+rVV10 without spin–orbit coupling or phonons, as the bare bands' conductivity masses, averaged over each edge's carriers at 300 K", "program": "The DFT code and BoltzTraP2 26.3.1", "known_error": "In our tests against HSE06 with spin–orbit coupling, r²SCAN's mean masses were 8% off for the electrons of 12 semiconductors and 13% off for the holes of nine, which were mostly too light."}, "notes": ["A carrier's mass is the harmonic mean over directions.", "The distance to the next band is the least at one k-point, among the states within 0.1 eV of the edge.", "Spin–orbit coupling on its heavy atoms can change the masses markedly.", "The remaining notes are on the crystal's structure and ground state.", "r²SCAN+rVV10 puts Cu's and Ag's filled d levels too high, so such a compound's gap is typically 0.6 to 1.1 eV too narrow, and can close.", "With spin–orbit coupling a gap in r²SCAN+rVV10 is usually too narrow, so it needn't be nearer the real one than the gap without."], "structure": {"cell": {"a": 6.303, "c": 11.82}, "sites": [["Ag", "2a", 0, 0, 0], ["Ag", "2c", 0, 0.5, 0.25], ["Zn", "2b", 0, 0, 0.5], ["Si", "2d", 0, 0.5, 0.75], ["Te", "8g", 0.2242, 0.2593, 0.627]], "relaxed_in": "r²SCAN+rVV10", "starting_structure": "a calculated one, made by putting other elements into a structure from the Materials Project or the Crystallography Open Database and relaxing it with the learned potential PET-OMat"}, "values": {"electron_mass_mₑ": 0.15, "electron_masses_by_direction_mₑ": {"in the ab plane": 0.15, "along c": 0.14}, "electron_density_of_states_mass_mₑ": 0.14, "effective_density_of_conduction_states_at_300_K_per_cm3": 1.2e+18, "conduction_bottom_at": "Γ", "distance_to_the_next_conduction_band_eV": 0.73, "hole_mass_mₑ": 0.48, "hole_masses_by_direction_mₑ": {"in the ab plane": 0.57, "along c": 0.36}, "hole_density_of_states_mass_mₑ": 0.54, "effective_density_of_valence_states_at_300_K_per_cm3": 1e+19, "valence_top_at": "Γ", "distance_to_the_next_valence_band_eV": 0.1}, "ground_state": {"method": "r²SCAN+rVV10", "program": "dft", "energy_above_hull_meV_per_atom": 1, "magnetic_order": "none"}, "run_times": {"this_property": ["r²SCAN+rVV10 single point with band energies (8 atoms, 36 k-points, bands at 39 k-points): 21 s on 4 vCPUs (AMD EPYC).", "r²SCAN+rVV10 single point with band energies, 5 runs (8 atoms, 36 k-points): from 24 s (bands at 238 k-points) to 52 s (bands at 320 k-points) on 16 vCPUs, summing to 2.9 min.", "BoltzTraP2, band interpolation and Boltzmann transport (8 atoms, 4 bands, 773 irreducible k-points): 30 s on 4 vCPUs (AMD EPYC).", "Together these used 50 vCPU-minutes."]}}